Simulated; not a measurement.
{"formula": "La2Cu2SnSi", "space_group": "P-6m2", "property": "optical response and colour of a metal", "method": {"name": "r²SCAN", "program": "dft", "known_error": "In our tests on 21 metals, its reflectance near 633 nm missed the measured one by 4 percentage points in the median, but by 19 to 28 in copper, TiN and AuAl₂, and in an earlier test by 38 in VN."}, "notes": ["The spectrum is that of independent particles, without local fields or spin–orbit coupling. The free electrons' damping isn't calculated, but taken as 0.1 eV. The transitions between bands are smeared by 0.1 eV, and their lifetimes, which would smooth peaks and dips, are left out.", "A reflectance is a flat surface's at normal incidence, and the colour is that of its mirror reflection in daylight. They and ε are means over polarisations. The film is free-standing and has that mean ε, and the sunlight is AM1.5G. The sphere is far smaller than the wavelength, and a value for a range is a mean over photon energy. The dip is the lowest clear local minimum from 390 to 750 nm, and its place is only rough.", "r²SCAN puts the filled d bands of Cu too high, so any transitions from them begin too low, in a true metal by some tenths of an eV. r²SCAN misplaces the f levels of La, so the transitions from or to them are unreliable.", "The lowest plasmon is taken as the first energy at which ε₁ rises through zero with an ε₂ under 2, or under 5 if that zero is sharp. The strongest peak of energy loss can lie far higher. Over 8 eV ε₁ often grazes zero, so the plasmon can be many eV wide, and another zero could have counted. Its energy hasn't been tested against measurement."], "values": {"unscreened_plasma_energy_of_free_electrons_eV": 2.19, "least_unscreened_plasma_energy_over_polarisations_eV": 0.68, "polarisation_of_plasmon_and_onset": "across c", "lowest_plasmon_eV": 12.9, "interband_onset_eV": null, "reflectance_percent": {"450 nm": 40, "550 nm": 41, "633 nm": 46, "650 nm": 48}, "permittivity_at_633_nm": {"ε1": 1.5, "ε2": 14}, "dip_in_reflectance": {"wavelength_nm": 480, "reflectance_percent": 39}, "interband_ε2": {"0.5 eV": 12, "0.75 eV": 23, "1 eV": 32, "1.25 eV": 33, "1.5 eV": 18, "2 eV": 13, "3 eV": 12, "5 eV": 8.4}, "colour_CIELAB": {"L*": 71, "a*": 3, "b*": 3, "C*": 4}, "sunlight_absorbed_by_an_opaque_piece_percent": 51, "daylight_through_a_10_nm_film_percent": 35, "width_of_hyperbolic_range_eV": 0.0, "absorption_of_a_small_sphere_in_water_um2_per_um3": {"400 to 700 nm": 16, "700 to 1350 nm": 6.0}, "mean_interband_ε2_from_800_to_2500_nm": 25}, "structure": {"cell": {"a": 4.394, "c": 8.41}, "sites": [["La", "2g", 0, 0, 0.2377], ["Cu", "1c", "1/3", "2/3", 0], ["Cu", "1f", "2/3", "1/3", 0.5], ["Sn", "1d", "1/3", "2/3", 0.5], ["Si", "1e", "2/3", "1/3", 0]], "relaxed_in": "r²SCAN", "starting_structure": "a calculated one from the Open Quantum Materials Database"}, "ground_state": {"method": "r²SCAN", "program": "dft", "energy_above_hull_meV_per_atom": 30, "magnetic_order": "none"}, "notes_on_the_results": {"notes": ["The free electrons' plasma energy is 2.19 eV (2.6 across c and 0.7 along c). The plasmon is given for light polarised across c, where the crystal conducts best. That polarisation's ε₁ first rises through zero at 0.48 eV, but with an ε₂ of 20 that is too damped to count as a plasmon. The lowest zero that is sharp, or has little loss, is the plasmon at 12.90 eV.", "Up to 8 eV, the mean ε₂ of the transitions between bands has local peaks of 39 at 1.1 eV and 10 at 4.6 eV. For light polarised across c, the ε₂ of the transitions between bands is already over 1 at 0.3 eV, the lowest energy that is looked at, so no onset is given. A clear window, in which it stays under 1 just above the plasmon, is looked for only where the plasmon lies under 5 eV.", "At 633 nm, by axis, ε is 2.5 + 15i across c and −0.51 + 13i along c.", "Between 0.5 and 5 eV, a small sphere of it in water absorbs with its most prominent peak at 4.00 eV, where its cross-section for each volume is 43 μm² per μm³ and ε is −0.18 + 7.8i for the polarisation that absorbs most. By 5 eV that cross-section has risen further, to 56. The sphere's plasmon needs ε₁ near −3.5 and a small ε₂.", "From 4.59 eV to 5.29 eV, ε₁ is negative for one polarisation and positive for another, and that is the widest of several such stretches. But to count as hyperbolic it has to be larger in size than ε₂ in both, and no such range is 0.05 eV wide. Within that stretch it comes nearest at 5.08 eV, where ε is 1.4 + 9.3i across c and −2.3 + 6.6i along c."]}, "run_times": {"this_property": ["r²SCAN single point with independent-particle optics (6 atoms, 500 k-points, 105 bands, k·p interpolation between the k-points): 42 s on 4 vCPUs (AMD EPYC)."]}}